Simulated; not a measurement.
{"material": "amorphous SiO₂/largely crystalline HfO₂ with an oxide layer of 75% Li and 25% Ca", "family": "dipole layers between amorphous silica and largely crystalline hafnia", "design": {"dopant": "Li", "codopant": "Ca", "share": 25}, "added_cations_1e14_per_cm2": {"Ca": 1.81, "Li": 5.44}, "method": "Learned potentials made this structure. NEP89 quenched the two films, and PET-MAD relaxed them, and then, with every mass set to 25 u, melted the middle of the stack at 5000 K, held it at 3200 K for 4.5 ps, cooled it to 1400 K in 9 ps and then to 100 K, and relaxed it. r²SCAN at 500 eV (PAW, Γ point, dipole correction) then relaxed it for up to 12 steps, towards 0.12 eV/Å. Atoms tagged 0 stayed where the potentials put them, and those tagged 2 moved as one body. The undoped stacks' and crystalline oxides' values were calculated beforehand in the DFT code, with the same PAW files. A threshold shift is the vacuum step of a blank, which is the same stack with a layer of HfO₂, less this stack's.", "check_against_measurements": "This method missed its check: for six elements, differences between mean shifts were 0.32 V off, where 0.25 was allowed and predicting no change gives 0.44. That supports a large change's direction, and not its size. The other quantities are unchecked. No measured shift was compared for Ca. No measured shift was compared for Li.", "limits": "There is no silicon channel, gate metal or fixed charge, and the layer was put at the interface by hand. The potentials have no explicit long-range electrostatics. PET-MAD's energies favour large dipoles more than r²SCAN's do, so it probably exaggerates differences between layers. The slab's free faces can set its gap. The melt's height is fixed by an assumed volume for each oxide, which the added thickness mostly repeats.", "note": "This is one small glass. Its step scatters from glass to glass by 0.6 to 1.2 V, depending on the layer, so only the mean of many is a prediction. A state's shares are as the DFT code divides it among the atoms, and another division would give other shares.", "zero_of_the_shifts": "The blank only adds HfO₂ to HfO₂, which should shift nothing, yet its vacuum step lies 0.26 ± 0.05 V from that of the stack with no layer, for an unknown cause. So the zero of these shifts is unsure by about that much, and those from the blank were mostly more negative than the measured ones.", "threshold_shift_of_all_cells_V": {"mean": -0.872, "standard_error": 0.086, "cells": 127, "mean_from_the_stack_with_no_layer": -0.613}, "r2SCAN": {"vacuum_step_hafnia_less_silica_eV": -0.919, "slab_gap_eV": 3.533, "highest_filled_state_shares": {"Si": 0.0, "O": 0.95, "Hf": 0.04, "Ca": 0.01, "Li": 0.0}, "lowest_empty_state_shares": {"Si": 0.0, "O": 0.52, "Hf": 0.48, "Ca": 0.0, "Li": 0.0}, "threshold_shift_V": -0.242, "largest_force_left_eV_per_angstrom": 0.103, "dopants": {"Ca": {"effective_coordination_number": 5.03, "oxygen_bond_angstrom": 2.397, "share_of_its_oxygens_on_Si": 0.33, "share_of_its_oxygens_on_Hf": 1.0}, "Li": {"effective_coordination_number": 3.44, "oxygen_bond_angstrom": 1.988, "share_of_its_oxygens_on_Si": 0.61, "share_of_its_oxygens_on_Hf": 0.61}}, "Si_O_Si_bridges": 42, "oxygens_on_one_Si": 12, "O_O_bonds": 0}, "structure_from_the_learned_potentials": {"cell_angstrom": [10.5, 10.5, 28.0], "elements": "Si Si O O Si O Si O Si Si O O O O O O Si O O Si O O Si O O O O O Si O O O O Si O O Si Si O O Si O Si Si O O Si Si O O O O O O Si O O O O O O O Si O O Si O Si Si O O Si O O O O O O Hf O Hf O O O Hf O O O O O O O Hf O O Hf O O O Hf O Hf Hf Hf Hf O Hf O Hf Hf O Hf O O O O O Hf O O Hf Hf O O Hf Hf O O O O O O O O O Hf Hf O O O Hf O Hf Hf Ca O O O Li Ca O Li O Li Li Li Li", "tags": "0101000011100001110111100100111111100110000111000101011000111001111011102221111221112111112212221111212212212112212121122121211112111222112111121111111111111", "positions_angstrom": [[4.026, 0.804, 6.135], [8.033, 2.92, 12.169], [7.85, 9.579, 5.289], [7.874, 6.606, 9.814], [6.425, 9.243, 6.046], [7.815, 1.216, 8.503], [9.622, 6.257, 5.964], [5.628, 2.714, 8.782], [4.569, 7.731, 11.844], [2.793, 2.577, 10.621], [0.935, 5.572, 11.77], [0.784, 2.546, 5.444], [5.471, 4.987, 5.495], [0.204, 5.222, 5.264], [9.85, 6.064, 7.583], [5.688, 7.974, 10.679], [7.215, 2.571, 9.153], [1.933, 9.988, 9.639], [6.724, 6.075, 7.556], [7.134, 5.462, 8.958], [10.381, 4.357, 9.686], [3.577, 3.946, 10.203], [0.285, 4.139, 11.232], [9.876, 7.841, 5.617], [8.093, 5.905, 5.454], [4.006, 9.236, 12.275], [2.8, 4.302, 5.383], [1.184, 4.244, 7.457], [6.977, 4.482, 14.419], [7.414, 2.467, 10.747], [1.465, 6.317, 9.276], [2.27, 2.012, 9.208], [10.094, 10.466, 10.894], [4.72, 4.052, 9.072], [5.733, 5.136, 9.716], [3.598, 0.368, 7.668], [8.024, 10.09, 8.412], [1.709, 6.734, 10.841], [6.964, 3.939, 12.838], [4.524, 2.376, 5.979], [1.084, 0.961, 5.747], [5.212, 10.276, 5.662], [9.383, 9.387, 5.859], [7.334, 7.945, 10.589], [7.965, 3.452, 15.208], [9.487, 3.657, 12.065], [1.238, 4.073, 5.845], [2.177, 0.593, 8.457], [4.113, 4.438, 7.636], [5.582, 1.769, 14.004], [6.049, 7.687, 5.648], [5.224, 7.117, 13.179], [2.629, 0.649, 5.266], [7.867, 9.331, 9.856], [6.906, 0.829, 13.951], [6.734, 9.429, 7.649], [9.28, 9.691, 7.464], [1.032, 0.646, 7.335], [7.871, 4.012, 8.712], [1.434, 3.008, 11.464], [3.278, 6.877, 11.267], [10.432, 10.447, 5.166], [4.257, 4.004, 6.078], [3.232, 0.417, 14.448], [7.526, 5.99, 14.418], [0.979, 9.776, 10.985], [1.699, 10.286, 12.425], [0.467, 5.274, 8.477], [2.9, 9.718, 13.387], [7.966, 7.966, 12.043], [2.53, 8.55, 14.443], [6.55, 6.152, 5.962], [5.449, 9.798, 22.023], [7.915, 8.379, 20.68], [2.9, 9.922, 22.136], [6.561, 9.923, 13.257], [6.308, 10.143, 18.463], [0.23, 1.221, 20.162], [4.578, 1.016, 18.222], [10.422, 9.95, 22.179], [9.751, 1.376, 21.826], [1.771, 6.631, 18.346], [0.14, 8.157, 20.09], [8.984, 8.67, 14.461], [9.518, 4.713, 21.693], [0.662, 8.57, 16.171], [8.081, 1.52, 12.986], [8.835, 8.728, 17.511], [7.675, 0.63, 15.374], [4.203, 2.917, 18.807], [3.011, 6.58, 22.063], [7.939, 4.527, 20.509], [9.344, 9.927, 15.998], [0.514, 3.038, 21.972], [8.384, 6.405, 22.154], [6.671, 9.984, 20.453], [1.412, 3.313, 18.498], [1.753, 5.842, 15.229], [5.335, 5.105, 20.014], [1.52, 4.955, 16.983], [5.479, 1.323, 20.217], [7.15, 7.93, 13.962], [4.154, 8.262, 21.574], [1.844, 3.034, 20.447], [2.338, 9.952, 16.265], [2.667, 8.289, 20.16], [1.556, 9.985, 20.529], [0.596, 0.546, 15.822], [4.206, 1.076, 21.827], [0.429, 1.994, 17.32], [7.375, 6.62, 18.65], [9.576, 8.054, 21.731], [0.324, 6.465, 22.035], [3.073, 3.226, 13.896], [2.744, 4.827, 20.219], [6.281, 8.198, 15.787], [5.732, 1.766, 22.834], [4.989, 4.546, 18.06], [9.104, 0.966, 17.364], [8.602, 2.985, 22.535], [6.88, 6.354, 20.636], [8.741, 5.009, 18.433], [7.99, 0.895, 21.105], [9.3, 3.255, 17.814], [4.274, 4.963, 21.728], [7.692, 2.321, 16.779], [3.974, 9.469, 17.425], [2.964, 1.383, 16.861], [10.352, 5.102, 19.925], [3.43, 3.04, 21.897], [1.326, 9.784, 18.359], [10.028, 6.018, 17.315], [3.481, 4.29, 16.634], [5.502, 6.792, 22.01], [2.684, 1.171, 20.305], [1.637, 6.489, 20.465], [4.1, 2.552, 15.344], [5.4, 8.191, 19.893], [5.962, 4.318, 22.514], [5.663, 1.871, 16.815], [6.104, 8.14, 17.719], [6.919, 4.042, 17.799], [0.124, 7.973, 17.966], [6.791, 2.832, 21.595], [0.483, 7.407, 14.222], [4.743, 6.608, 17.536], [3.726, 1.713, 11.566], [0.972, 8.117, 11.254], [4.998, 0.368, 12.051], [4.116, 6.284, 15.165], [5.464, 4.341, 15.024], [2.284, 1.737, 13.012], [0.732, 3.387, 15.97], [3.37, 7.807, 18.369], [4.694, 3.071, 12.683], [8.595, 10.043, 11.817], [1.531, 4.108, 14.367]]}, "structure_after_r2SCAN": {"cell_angstrom": [10.5, 10.5, 28.0], "elements": "Si Si O O Si O Si O Si Si O O O O O O Si O O Si O O Si O O O O O Si O O O O Si O O Si Si O O Si O Si Si O O Si Si O O O O O O Si O O O O O O O Si O O Si O Si Si O O Si O O O O O O Hf O Hf O O O Hf O O O O O O O Hf O O Hf O O O Hf O Hf Hf Hf Hf O Hf O Hf Hf O Hf O O O O O Hf O O Hf Hf O O Hf Hf O O O O O O O O O Hf Hf O O O Hf O Hf Hf Ca O O O Li Ca O Li O Li Li Li Li", "tags": "0101000011100001110111100100111111100110000111000101011000111001111011102221111221112111112212221111212212212112212121122121211112111222112111121111111111111", "positions_angstrom": [[4.026, 0.804, 6.135], [8.079, 2.989, 12.128], [7.85, 9.579, 5.289], [7.94, 6.581, 9.762], [6.425, 9.243, 6.046], [7.815, 1.216, 8.503], [9.622, 6.257, 5.964], [5.628, 2.714, 8.782], [4.635, 7.752, 11.746], [2.81, 2.585, 10.598], [1.02, 5.576, 11.74], [0.784, 2.546, 5.444], [5.471, 4.987, 5.495], [0.204, 5.222, 5.264], [9.85, 6.064, 7.583], [5.75, 7.951, 10.575], [7.224, 2.582, 9.125], [1.955, 9.968, 9.612], [6.724, 6.075, 7.556], [7.163, 5.446, 8.935], [10.39, 4.367, 9.687], [3.581, 3.959, 10.183], [0.33, 4.158, 11.222], [9.876, 7.841, 5.617], [8.093, 5.905, 5.454], [4.082, 9.268, 12.142], [2.8, 4.302, 5.383], [1.184, 4.244, 7.457], [7.071, 4.563, 14.338], [7.452, 2.535, 10.713], [1.484, 6.321, 9.243], [2.258, 2.015, 9.198], [10.124, 10.439, 10.872], [4.736, 4.06, 9.066], [5.77, 5.122, 9.712], [3.598, 0.368, 7.668], [8.024, 10.09, 8.412], [1.769, 6.739, 10.798], [7.003, 4.025, 12.761], [4.524, 2.376, 5.979], [1.084, 0.961, 5.747], [5.212, 10.276, 5.662], [9.383, 9.387, 5.859], [7.392, 7.921, 10.525], [8.074, 3.515, 15.078], [9.528, 3.731, 12.063], [1.238, 4.073, 5.845], [2.177, 0.593, 8.457], [4.113, 4.438, 7.636], [5.666, 1.833, 13.885], [6.049, 7.687, 5.648], [5.304, 7.163, 13.081], [2.629, 0.649, 5.266], [7.905, 9.327, 9.839], [6.977, 0.881, 13.847], [6.734, 9.429, 7.649], [9.28, 9.691, 7.464], [1.032, 0.646, 7.335], [7.885, 4.001, 8.636], [1.458, 3.011, 11.452], [3.343, 6.894, 11.184], [10.432, 10.447, 5.166], [4.257, 4.004, 6.078], [3.337, 0.492, 14.309], [7.634, 6.064, 14.346], [1.015, 9.766, 10.963], [1.758, 10.284, 12.374], [0.467, 5.274, 8.477], [3.014, 9.765, 13.285], [8.035, 7.927, 11.968], [2.699, 8.598, 14.36], [6.55, 6.152, 5.962], [5.576, 9.903, 21.835], [8.042, 8.484, 20.492], [3.026, 10.027, 21.948], [6.656, 9.985, 13.111], [6.43, 10.252, 18.282], [0.353, 1.337, 19.978], [4.674, 1.122, 18.076], [10.549, 10.055, 21.991], [9.878, 1.48, 21.638], [1.887, 6.73, 18.156], [0.26, 8.253, 19.903], [9.063, 8.76, 14.315], [9.645, 4.818, 21.505], [0.754, 8.669, 16.002], [8.162, 1.586, 12.922], [8.933, 8.818, 17.335], [7.722, 0.683, 15.281], [4.289, 3.028, 18.667], [3.138, 6.684, 21.876], [8.066, 4.632, 20.321], [9.456, 10.033, 15.842], [0.642, 3.143, 21.784], [8.511, 6.51, 21.966], [6.798, 10.088, 20.265], [1.503, 3.428, 18.321], [1.856, 5.947, 15.068], [5.473, 5.188, 19.831], [1.612, 5.053, 16.809], [5.606, 1.428, 20.029], [7.24, 7.99, 13.866], [4.281, 8.366, 21.386], [1.971, 3.139, 20.259], [2.442, 10.023, 16.142], [2.794, 8.394, 19.972], [1.682, 10.09, 20.342], [0.715, 0.635, 15.638], [4.333, 1.18, 21.639], [0.56, 2.097, 17.119], [7.504, 6.712, 18.46], [9.703, 8.159, 21.543], [0.451, 6.57, 21.847], [3.22, 3.327, 13.747], [2.871, 4.932, 20.031], [6.31, 8.299, 15.632], [5.859, 1.87, 22.647], [5.115, 4.618, 17.878], [9.24, 1.061, 17.21], [8.728, 3.09, 22.347], [7.007, 6.458, 20.448], [8.865, 5.09, 18.262], [8.117, 1.0, 20.917], [9.434, 3.364, 17.598], [4.4, 5.067, 21.54], [7.798, 2.395, 16.651], [4.076, 9.55, 17.284], [3.056, 1.473, 16.722], [10.471, 5.218, 19.733], [3.557, 3.144, 21.709], [1.429, 9.882, 18.174], [10.129, 6.117, 17.13], [3.568, 4.392, 16.492], [5.63, 6.896, 21.822], [2.811, 1.276, 20.117], [1.764, 6.594, 20.278], [4.194, 2.651, 15.223], [5.515, 8.301, 19.706], [6.089, 4.423, 22.326], [5.739, 2.005, 16.679], [6.224, 8.236, 17.565], [7.051, 4.092, 17.684], [0.215, 8.054, 17.784], [6.918, 2.937, 21.407], [0.577, 7.496, 14.066], [4.872, 6.684, 17.401], [3.77, 1.711, 11.503], [1.03, 8.108, 11.249], [5.09, 0.399, 11.926], [4.206, 6.413, 15.062], [5.581, 4.437, 14.988], [2.357, 1.773, 13.006], [0.87, 3.478, 15.765], [3.497, 7.888, 18.202], [4.797, 3.087, 12.555], [8.622, 10.033, 11.781], [1.673, 4.237, 14.188]]}, "run_times": ["melt and quench of 2 cells with the learned potential PET-MAD, 64 runs (157 atoms): 1,968 to 5,883 s each on 4 vCPUs (AMD EPYC, Intel Xeon).", "r²SCAN relaxation, 127 runs (157 atoms): 94 to 970 s each on 16 vCPUs (AMD EPYC, Intel Xeon).", "HSE06 single point, 4 runs (157 atoms): 369 to 795 s each on 16 vCPUs (AMD EPYC, Intel Xeon)."]}